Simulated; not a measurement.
{"property": "how strain changes a point defect's energies", "host": "WC-type TaN", "formula": "TaN", "defect": "Cu on a site of Ta", "symbol": "Cu_Ta", "method": "Plane-wave PAW DFT, in a supercell of 96 sites with 5×5×4 k-points, Methfessel–Paxton smearing of 0.2 eV and the defect's own symmetry, at 0 K and without vibrations, dispersion or spin–orbit coupling. It started on that site and was rattled and relaxed, and no other site was searched. PBEsol relaxed the atoms to 0.005 eV/Å without strain, and to 0.01 at each strain of the series. r²SCAN and RPBE each moved the atoms again, without strain. Each method has its own lattice and elastic constants, and its cutoff's middle is 510 eV in PBEsol, 570 eV in r²SCAN and 510 eV in RPBE. Each relaxed cell was searched for lower electronic states of that symmetry. A strained one starts from the unstrained structure and magnetic order, so another form may come lower under strain. Dipoles come from the stress less the perfect supercell's, averaged over the defect's own symmetry.", "known_error": "On about 4×4×4 k-points the main method (PBEsol, or RPBE in Fe, Co and Ni) missed 63 measured volumes of solutes and vacancies in elemental metals by just over 25% of their mean size on average, with every clear sign right, which narrowly fails a mark that was set beforehand. It was worst in iron and for both vacancies that were checked, whose contractions came out about twice the measured ones. No compound was checked. The series' departures from straight lines depend on the k-mesh, and are unsure.", "definitions": "Strain and stress are positive in tension. The conventional cell's a lies along x and its b in the plane of x and y, and tensors are listed as xx, yy, zz, yz, xz and xy. The elastic dipole is minus the formation energy's slope in the strain, with the atoms' chemical potentials fixed. The relaxation volume is that energy's slope in the pressure, where 1 Å³ is 6.24 meV/GPa. It's the crystal's change of volume at a fixed number of sites. An atom's listed neighbours are only its nearest, and may leave out bonds that are over about a tenth longer. Under biaxial strain the crystal is a film on the named plane with a free face, and under uniaxial stress a bar along the named direction with free sides, both by linear elasticity.", "notes": ["In this host the slopes under biaxial strain or uniaxial stress may depend on the k-mesh. In three of eight repeats on a finer k-mesh in non-cubic metals, a single defect's slope under biaxial strain or uniaxial stress moved by 12 to 17%, while its volume held."], "host_crystal": {"space_group": "P-6m2", "a_b_c_Å": {"PBEsol": [2.924, 2.924, 2.871], "r²SCAN": [2.936, 2.936, 2.885], "RPBE": [2.964, 2.964, 2.913]}, "volume_per_atom_Å3": {"PBEsol": 10.63, "r²SCAN": 10.77, "RPBE": 11.08}, "bulk_modulus_GPa": {"PBEsol": 359, "r²SCAN": 356, "RPBE": 319}, "elastic_constants_in_PBEsol_GPa": {"C11": 666, "C12": 216, "C13": 156, "C33": 852, "C44": 254, "C66": 225}}, "structure_in_PBEsol": {"point_group_within_0.04_Å": "-6m2", "in_words": "One Cu has 6 N at 2.32 Å, and lies on a site of Ta, which in the perfect crystal has 6 neighbours at a mean 2.22 Å.", "nearest_atoms_Å": ["Cu 0.00 0.00 0.00", "N 0.00 1.78 -1.49", "N 1.55 -0.89 -1.49", "N -1.55 -0.89 -1.49", "N 0.00 1.78 1.49", "N 1.55 -0.89 1.49", "N -1.55 -0.89 1.49"]}, "Bader_charges_and_volumes_in_PBEsol": "Cu +0.41 e and 10.5 Å³; the perfect host's N -1.57 e and 9.6 Å³; the perfect host's Ta +1.57 e and 11.6 Å³", "elastic_dipole_eV": {"PBEsol": [-0.1, -0.1, -12.2, 0.0, 0.0, 0.0], "r²SCAN": [0.2, 0.2, -12.4, 0.0, 0.0, 0.0], "RPBE": [1.2, 1.2, -10.6, 0.0, 0.0, 0.0]}, "relaxation_volume_Å3": {"PBEsol": -1.6, "r²SCAN": -1.6, "RPBE": -1.2}, "slopes_of_the_formation_energy": {"meV_per_%_of_biaxial_strain": {"(0 0 1)": {"PBEsol": -42, "r²SCAN": -46, "RPBE": -59}}, "meV_per_%_of_strain_under_uniaxial_stress": {"[1 0 0]": {"PBEsol": -15, "r²SCAN": -16, "RPBE": -21}}}, "agreement_of_the_methods": "Each of the defect's volumes and slopes has 3 methods. Of the 3 that aren't close to zero, they agree on every sign, and their range is a median 29% of the largest size.", "series_in_PBEsol": {"hydrostatic_pressure": {"volume_change_%": [-1.5, 0.0, 1.5], "pressure_GPa": [5.57, 0.0, -5.19], "defect": {"change_in_formation_energy_meV": [-61, 0, 49], "mean_distance_from_Cu_to_its_6_nearest_N_Å": [2.305, 2.322, 2.34]}}, "biaxial_strain_on_(0 0 1)": {"strain_%": [-2.0, -1.0, 0.0, 1.0, 2.0], "stress_GPa": [-17.87, -8.59, 0.0, 7.93, 15.24], "volume_change_per_unit_strain": 1.63, "defect": {"change_in_formation_energy_meV": [40, 31, 0, -53, -128], "mean_distance_from_Cu_to_its_6_nearest_N_Å": [2.291, 2.306, 2.322, 2.339, 2.355]}}, "uniaxial_stress_along_[1 0 0]": {"strain_%": [-1.0, 0.0, 1.0], "stress_GPa": [-6.01, 0.0, 5.63], "volume_change_per_unit_strain": 0.58, "defect": {"change_in_formation_energy_meV": [18, 0, -12], "mean_distance_from_Cu_to_its_6_nearest_N_Å": [2.317, 2.322, 2.328]}}}, "run_times": ["PBEsol relaxation, in the DFT code (96 atoms): 42 s on 32 vCPUs (Intel Xeon).", "PBEsol relaxation and search for lower states of the perfect supercell, in the DFT code (96 atoms): 102 s on 32 vCPUs (AMD EPYC).", "PBEsol relaxation and search for lower states, in the DFT code (96 atoms): 263 s on 32 vCPUs (AMD EPYC).", "PBEsol relaxations and searches for lower states under strain of the perfect supercell, in the DFT code, 3 runs (96 atoms): 244 to 500 s each on 32 vCPUs (AMD EPYC).", "PBEsol relaxations and searches for lower states under strain, in the DFT code, 3 runs (96 atoms): 614 to 2,651 s each on 32 vCPUs (AMD EPYC, Intel Xeon).", "r²SCAN relaxation and search for lower states of the perfect supercell, in the DFT code (96 atoms): 177 s on 32 vCPUs (AMD EPYC).", "r²SCAN relaxation and search for lower states, in the DFT code (96 atoms): 739 s on 32 vCPUs (Intel Xeon).", "RPBE relaxation and search for lower states of the perfect supercell, in the DFT code (96 atoms): 99 s on 32 vCPUs (AMD EPYC).", "RPBE relaxation and search for lower states, in the DFT code (96 atoms): 1,622 s on 32 vCPUs (Intel Xeon)."]}